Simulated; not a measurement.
{"formula": "Gd6Co2Al", "space_group": "Immm", "property": "magnetic moments under pressure", "method": {"name": "r²SCAN, from cells of slightly less and more volume with the shape and atoms relaxed, at 0 K", "program": "dft", "known_error": "In our tests of r²SCAN on three strongly magnetic metals, the net moment's fall with pressure was within 12% of the measured one in two of them, but three times too small in YFe₂, and in 29 crystals whose d ln m/d ln V was 1 or more, another meta-GGA found no magnetic order in half, and typically differed by a factor of two in the rest."}, "notes": ["The remaining notes are on the crystal's structure and ground state.", "r²SCAN puts the magnetic metals Cr, Fe and Co too low in energy beside many of their compounds, so one that has been made can seem unstable, most of all where that element is among its competing phases.", "r²SCAN can give a metal moments that are too large, or that the real one lacks, and can choose the wrong order."], "caution": "The crystal's structure or ground state is in some doubt; see the notes after the results.", "structure": {"cell": {"a": 9.258, "b": 9.64, "c": 10.384}, "sites": [["Gd", "8l", 0, 0.306, 0.235], ["Gd", "8m", 0.1853, 0, 0.1704], ["Gd", "8n", 0.2871, 0.3167, 0], ["Co", "4g", 0, 0.1662, 0], ["Co", "4i", 0, 0, 0.3942], ["Al", "2b", 0, 0.5, 0.5], ["Al", "2d", 0.5, 0, 0.5]], "relaxed_in": "r²SCAN", "starting_structure": "a calculated one from the Open Quantum Materials Database"}, "values": {"log_moment_slope_with_log_volume": 0.31, "hydrostatic_bulk_modulus_GPa": 46.7}, "ground_state": {"method": "r²SCAN", "program": "dft", "energy_above_hull_meV_per_atom": 9, "magnetic_order": "antiferromagnetic", "kind_of_order_is_decided_in_this_method": false}, "notes_on_the_results": {"notes": ["With 2% less and more volume (steps of 0.02 in ln V), and the shape and atoms relaxed, in the same magnetic order, the pressure changes by +0.97 and −0.89 GPa, which is a bulk modulus of 46.7 GPa. Each 1% of volume changes a by 0.23%, b by 0.26% and c by 0.51%.", "The integral of the spin density's size, which is 5.62 μB per atom, changes by −0.63% when squeezed and by +0.61% when stretched, so d ln m/d ln V is 0.31.", "The remaining notes are on the crystal's structure and ground state.", "The magnetic order is undecided, since the lowest states are too close to rank with confidence."]}, "run_times": {"this_property": ["r²SCAN relaxation in a fixed cell, 6 runs (36 atoms, 96 k-points, spin-polarised): from 95 s (2 steps) to 4.4 min (4 steps) on 16 vCPUs, summing to 17 min."]}}